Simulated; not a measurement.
{"formula": "La4Mn2As5", "space_group": "P-3m1", "property": "magnetocrystalline anisotropy and orbital moments", "method": {"name": "r²SCAN with spin–orbit coupling, in the projected form, by second variation, summed by tetrahedra", "program": "dft", "known_error": "On 20 ferromagnetic metals in our tests, given their measured structures and orders, it had the measured easy direction for 16 and the anisotropy constant within a factor of two for 10, but another order can reverse its sign. r²SCAN has no unique form for spins that can tilt. On 60 random magnets with small cells, in the DFT code but with smearing, older PAW data and coarser k-meshes, the spin–orbit part in its multicollinear form, which we trust less, differed from the projected form's by a median of 21%, and had the other sign for 6. In the projected form, second variation came within 10% of self-consistent runs for 56 of the 58 of those that had both."}, "notes": ["In the calculated order, spins are opposed in all of the Mn–Mn pairs at 3.03 Å and in none at 4.31 Å. The real crystal's pattern can be another.", "The anisotropy is for 0 K, and includes the dipolar energy. We haven't tested the orbital moments against measurements.", "An element's sites are numbered as they come in the structure.", "The remaining notes are on the crystal's structure and ground state.", "r²SCAN+rVV10 can give a metal moments that are too large, or that the real one lacks, and can choose the wrong order."], "structure": {"cell": {"a": 4.313, "c": 17.774}, "sites": [["La", "2c", 0, 0, 0.2995], ["La", "2d", "1/3", "2/3", 0.1], ["Mn", "2d", "1/3", "2/3", 0.5484], ["As", "1a", 0, 0, 0], ["As", "2d", "1/3", "2/3", 0.4073], ["As", "2d", "1/3", "2/3", 0.7971]], "relaxed_in": "r²SCAN+rVV10", "starting_structure": "a calculated one from the Open Quantum Materials Database"}, "values": {"anisotropy_constant_MJ_per_m3": -0.24, "anisotropy_energy_meV_per_magnetic_atom": -0.21, "easy_plane_at_right_angles_to": "c", "direction_is_clear_of_the_k_point_error": true, "orbital_moments_μB": {"spins along c": {"La1": -0.002, "Mn": 0.013}, "spins along a": {"La1": -0.003, "Mn": 0.019}}}, "ground_state": {"method": "r²SCAN+rVV10", "program": "dft", "energy_above_hull_meV_per_atom": 0, "magnetic_order": "antiferromagnetic"}, "notes_on_the_results": {"notes": ["Spin–orbit coupling is added to the collinear state by second variation. In r²SCAN the spin moments within atomic spheres are Mn ±4.01 μB.", "The spins lie in the plane at right angles to c. Along c they cost 0.212 meV per magnetic atom more, so K = −0.237 MJ/m³, to within about 0.043 from the k-points and how they are summed.", "In meV per magnetic atom, the energy along a less that along c is made of −0.163 from spin–orbit coupling in second variation with smearing, +0.000 from removing the smearing and −0.048 from the dipolar fields between the atoms (without a sample's shape). Half the change in each element's spin–orbit energy is La +0.002, Mn −0.091, As −0.074. That splits what two elements cause together equally between them, and would add up to the first part if second order were exact.", "Orbital moments are means over a site's atoms, projected on orthogonalised (Löwdin) atomic orbitals, in second variation, and positive where parallel to the atom's spin.", "The dipolar part is summed over the spin density of the run without spin–orbit coupling. It leaves out each atom's field on itself, taking an atom to be all the points that lie nearest to it. With touching spheres as the atoms, it would be −0.051 meV per magnetic atom, in place of −0.048.", "In its projected form, r²SCAN sees the spin density only along the direction that is being tested, so a tilt of the spins away from that direction has no exchange field.", "The finest k-mesh has 1,800 points. The directions' energies are summed on it by tetrahedra, which have no smearing but converge more slowly with the k-mesh. The density, the spin and orbital moments and the elements' shares have a Gaussian smearing of 0.1 eV. The PAW data and the cutoff, of 528 eV, are the defaults of the DFT code."]}, "run_times": {"this_property": ["r²SCAN single point (11 atoms, 225 k-points, spin-polarised): 75 s on 4 vCPUs (Intel Xeon).", "NumPy and SciPy, dipolar sum over the spin density: 8 s on 4 vCPUs (Intel Xeon).", "r²SCAN single point with force-theorem magnetic anisotropy, continued from the converged state (11 atoms, 225 k-points, 1,800-point k-mesh for the non-self-consistent bands, spin-polarised): 9.3 min on 4 vCPUs (Intel Xeon).", "Together these used 43 vCPU-minutes."]}}